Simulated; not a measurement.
{"formula": "Zr3N4", "space_group": "I-43d", "property": "surface energy and band edges", "of": {"face": "(1 1 0)", "termination": "half a plane of Zr, with ZrN at 0.59 Å beneath it as cut"}, "method": {"name": "r²SCAN on a slab, with HSE06 for the band edges that are marked so", "program": "dft", "known_error": "In our tests on ten faces, ionisation energies were on average 0.4 eV off in HSE06 and 0.8 in r²SCAN, and up to 1.1 and 1.7 too low (MgO), and seven faces' affinities 0.3 and 0.4 eV off on average, and up to 0.9 and 1.2; the surface energy is untested."}, "notes": ["The band edges are the crystal's own, and leave out the face's states in the gap.", "The cut leaves half of one plane on each side, and a face that ends in a whole plane can have very different values.", "The cut breaks 37.0 Zr–N (2.22 to 2.49 Å) bonds per nm², for the two new faces together.", "The slab is bare and stoichiometric. A learned potential (PET-OMat) chose its cut and starting positions, from which r²SCAN relaxed it, with its middle held. A reconstruction may have been missed.", "The remaining notes are on the crystal's structure and ground state.", "The measured crystal that matches it was made under high pressure, and may be only metastable at normal pressure.", "A real form can lie above another if it is made at high pressure or temperature. DFT can also misrank two forms, as r²SCAN puts rutile above anatase, and hcp Co above bcc."], "caution": "The crystal's structure or ground state is in some doubt; see the notes after the results.", "structure": {"cell": {"a": 6.776}, "sites": [["Zr", "12a", 0.375, 0, 0.25], ["N", "16c", 0.0647, 0.0647, 0.0647]], "relaxed_in": "r²SCAN", "starting_structure": "a measured one from the Crystallography Open Database", "slab": {"atoms": 140, "thickness_A": 24.0, "surface_cell": {"a": 6.78, "b": 9.58, "gamma": 90.0}}}, "values": {"surface_energy_J_per_m2": 2.24, "ionisation_energy_eV": 2.93, "electron_affinity_eV": 1.93, "ionisation_energy_hse06_eV": 3.22, "electron_affinity_hse06_eV": 1.66, "gap_at_face_eV": 0.88, "empty_surface_states_below_conduction_bottom_eV": 0.13, "tensile_surface_stress_averaged_over_directions_N_per_m": -2.1, "outer_atoms_move_out_from_slab_middle_A": {"Zr": -0.19}}, "ground_state": {"method": "r²SCAN", "program": "dft", "energy_above_hull_meV_per_atom": 61, "magnetic_order": "none"}, "notes_on_the_results": {"notes": ["The remaining notes are on the crystal's structure and ground state.", "The crystal lies 61 meV per atom above another structure of this formula, one from the Materials Project in space group Pnma.", "At its size, the gap in r²SCAN is typically 20 to 40% too narrow, by our tests, and can be under half the real one."]}, "run_times": {"this_property": ["The learned potential PET-OMat, first guess at the structure, which DFT may not use (14 atoms): 7 s on 4 vCPUs (AMD EPYC).", "The learned potential PET-OMat, screening and relaxations of candidate slabs, 3 runs (at most 128 atoms): from 1.7 min (1 face) to 2.8 min (8 faces) on 16 vCPUs (Intel Xeon), summing to 6.4 min.", "r²SCAN single point, 18 runs: from 12 s (14 atoms, 195 k-points) to 5.2 min (84 atoms, 60 k-points, cell with vacuum) on 16 vCPUs (AMD EPYC), summing to 26 min.", "r²SCAN single point, 5 runs: from 9 s (14 atoms, 72 k-points) to 1.7 min (14 atoms, 1,440 k-points) on 4 vCPUs (AMD EPYC), summing to 4.2 min.", "r²SCAN relaxation in a fixed cell, 6 runs (cell with vacuum): from 46 s (84 atoms, 6 k-points, 7 steps) to 3.6 min (140 atoms, 12 k-points, 6 steps) on 16 vCPUs, summing to 7.8 min.", "r²SCAN single point with band energies, 3 runs (cell with vacuum): from 72 s (84 atoms, 9 k-points, bands at 16 k-points) to 3.5 min (140 atoms, 15 k-points, bands at 14 k-points) on 16 vCPUs (AMD EPYC), summing to 6.8 min.", "r²SCAN single point with band energies, 2 runs (14 atoms, bands at 1 k-point): 6 s (4×4×4 k-mesh) and 7 s (5×5×5 k-mesh) on 4 vCPUs (AMD EPYC).", "HSE06 single point with band energies (14 atoms, 5×5×5 k-mesh, bands at 1 k-point): 34 s on 16 vCPUs (AMD EPYC).", "HSE06 single point, 3 runs (cell with vacuum): from 8.4 min (56 atoms, 4 k-points) to 97 min (84 atoms, 6 k-points) on 16 vCPUs (AMD EPYC), summing to 2.0 h.", "Together these used 45 vCPU-hours.", "These runs were for 6 cuts of its faces together."]}}